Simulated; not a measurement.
{"formula": "AgF2", "space_group": "Cmce", "property": "orbital make-up of the electronic states", "method": {"name": "r²SCAN+rVV10, with Löwdin's projections of the states", "program": "our DFT code", "known_error": "In our tests on 61 crystals, our DFT code and VASP agreed within 0.05 eV on a centre and 1 point on a share nine times in ten, but another choice of orbitals often changes a share by 10 to 60% of itself, and typically moves a centre by 0.1 eV, or by 0.3 for an early metal's d and 0.7 for a metal's p."}, "notes": ["Our DFT code projects the states on free atoms' orbitals, made orthogonal by Löwdin's method, and our own script averages over energy, so counts and shares are approximate.", "A shell's centre is the mean energy of the middle 80% of its filled states, over all its element's atoms, and its marks are the means around their 10% and 90% points. Its count includes its share of the bonds, so a formally empty shell has one too.", "What a shell has below the lowest energy that is counted, as in the 2s bands of N, O and F, is left out, so its count can be short.", "Energies are from the valence-band top, and states are counted down to −12 eV. A shell may have gaps between its marks, so its centre is a mean and needn't be a level. Weight in a distant band can pull a mark far out, and the centre too.", "The shares of the highest filled and the lowest empty state are means over any states that are degenerate with them. Those within 0.3 eV can differ, since a flatter band nearby can outweigh that state.", "The rest of the states lies in shells that aren't named, such as most elements' outer s, or in no orbital, as between the atoms. Most metals' empty p shells aren't projected on, so their neighbours' counts and shares take in part of that weight.", "The remaining notes are on the crystal's structure and ground state.", "Without a U, the gap in r²SCAN+rVV10 of a compound with moments on an open d shell can be several times too narrow.", "r²SCAN+rVV10 can choose the wrong magnetic order, or give one to a crystal that really has none."], "values": {"filled_shells": {"Ag 4d": {"electrons_per_atom": 9.3, "centre_eV": -2.5, "lower_mark_eV": -5.2, "upper_mark_eV": -0.8}, "F 2p": {"electrons_per_atom": 5.6, "centre_eV": -3.56, "lower_mark_eV": -5.6, "upper_mark_eV": -1.2}}, "shares_within_0.3_eV_of_the_valence_band_top_percent": {"Ag 4d": 51, "F 2p": 46, "the rest": 3}, "shares_within_0.3_eV_of_the_conduction_band_bottom_percent": {"Ag 4d": 60, "F 2p": 37, "the rest": 3}, "shares_of_the_highest_filled_state_percent": {"Ag 4d": 50, "F 2p": 46, "the rest": 3}, "shares_of_the_lowest_empty_state_percent": {"Ag 4d": 63, "F 2p": 34, "the rest": 3}}, "structure": {"cell": {"a": 5.626, "b": 5.624, "c": 5.147}, "sites": [["Ag", "4a", 0, 0, 0], ["F", "8e", 0.25, 0.1529, 0.25]], "relaxed_in": "r²SCAN+rVV10", "starting_structure": "a calculated one from the Alexandria database"}, "ground_state": {"method": "r²SCAN+rVV10", "program": "our DFT code", "energy_above_hull_meV_per_atom": 0, "magnetic_order": "antiferromagnetic"}, "notes_on_the_results": {"notes": ["The remaining notes are on the crystal's structure and ground state.", "The crystal's relaxation began in space group Pbcn with 12 atoms in the primitive cell, and ended within 0.03 Å of the higher symmetry of space group Cmce."]}, "run_times": {"this_property": ["Our DFT code, r²SCAN+rVV10 single point with density of states (12 atoms, 150 k-points, 1,100-point k-mesh for the density of states, spin-polarised): 43 s on 16 vCPUs (AMD EPYC)."]}}